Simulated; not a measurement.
{"formula": "Y5Ge2Bi", "space_group": "I4/mcm", "property": "a calculation that gave no result", "of": {"calculation": "magnetocrystalline anisotropy", "settings": {"functional": "r2SCAN", "self-consistent": false}}, "method": {"name": "magnetocrystalline anisotropy, for the crystal as relaxed in r²SCAN", "program": "dft"}, "caution": "The crystal's structure or ground state is in some doubt; see the notes after the results.", "structure": {"cell": {"a": 7.917, "c": 13.659}, "sites": [["Y", "4c", 0, 0, 0], ["Y", "16l", 0.1544, 0.6544, 0.1397], ["Ge", "8h", 0.3486, 0.8486, 0], ["Bi", "4a", 0, 0, 0.25]], "relaxed_in": "r²SCAN", "starting_structure": "a calculated one from the Alexandria database"}, "ground_state": {"method": "r²SCAN", "program": "dft", "energy_above_hull_meV_per_atom": 36, "magnetic_order": "ferromagnetic"}, "notes_on_the_results": {"notes": ["The anisotropy is not settled, since the spins' response to spin–orbit coupling could not be solved.", "The remaining notes are on the crystal's structure and ground state.", "DFT often gives a metal weak moments that the real one lacks, so this one's may not be real."]}, "run_times": {"this_calculation": ["r²SCAN single point with force-theorem magnetic anisotropy, stopped by an error (16 atoms, 5×5×5 k-mesh, spin-polarised): 72 s on 16 vCPUs (Intel Xeon)."]}}